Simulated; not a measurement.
{"formula": "MgHfPd2Bi2", "space_group": "I-42d", "property": "orbital make-up of the electronic states", "method": {"name": "r²SCAN, with Löwdin's projections of the states", "program": "our DFT code", "known_error": "In our tests on 61 crystals, our DFT code and VASP agreed within 0.05 eV on a centre and 1 point on a share nine times in ten, but another choice of orbitals often changes a share by 10 to 60% of itself, and typically moves a centre by 0.1 eV, or by 0.3 for an early metal's d and 0.7 for a metal's p."}, "notes": ["Our DFT code projects the states on free atoms' orbitals, made orthogonal by Löwdin's method, and our own script averages over energy, so counts and shares are approximate.", "A shell's centre is the mean energy of the middle 80% of its filled states, over all its element's atoms, and its marks are the means around their 10% and 90% points. Its count includes its share of the bonds, so a formally empty shell has one too.", "Energies are from the Fermi level, and states are counted down to −12 eV, or −17 for Hf 5d, Bi 6s and Bi 6p. A shell may have gaps between its marks, so its centre is a mean and needn't be a level. Weight in a distant band can pull a mark far out, and the centre too.", "Densities of states are of both spins, and are converged to about 5%, except beside narrow peaks and in dips. Those at the Fermi level are averaged over about 0.1 eV, so beside a steep edge they take in its tail.", "The rest of the states lies in shells that aren't named, such as most elements' outer s, or in no orbital, as between the atoms. Most metals' empty p shells aren't projected on, so their neighbours' counts and shares take in part of that weight.", "These states are calculated without spin–orbit coupling, which would split Bi 6p and Hf 5d."], "caution": "The crystal's structure or ground state is in some doubt; see the notes after the results.", "values": {"filled_shells": {"Hf 5d": {"electrons_per_atom": 2.8, "centre_eV": -2.97, "lower_mark_eV": -6.9, "upper_mark_eV": -0.8}, "Pd 4d": {"electrons_per_atom": 9.3, "centre_eV": -4.23, "lower_mark_eV": -5.3, "upper_mark_eV": -2.8}, "Bi 6s": {"electrons_per_atom": 1.7, "centre_eV": -11.83, "lower_mark_eV": -12.4, "upper_mark_eV": -7.0}, "Bi 6p": {"electrons_per_atom": 3.9, "centre_eV": -3.58, "lower_mark_eV": -5.9, "upper_mark_eV": -1.2}}, "states_at_the_fermi_level_per_eV_per_atom": 0.024, "mean_states_per_eV_per_atom_in_ranges_from_the_fermi_level": {"−1.5 to 0 eV": 0.27, "−0.3 to 0 eV": 0.043, "0 to 0.3 eV": 0.075, "0 to 1.5 eV": 0.5}, "shares_at_the_fermi_level_percent": {"Hf 5d": 60, "Bi 6p": 12, "Bi 6s": 7, "Pd 4d": 5, "the rest": 16}, "states_at_the_fermi_level_per_eV_per_atom_of_its_element": {"Hf 5d": 0.085, "Pd 4d": 0.004, "Bi 6s": 0.005, "Bi 6p": 0.008}}, "structure": {"cell": {"a": 6.45, "c": 12.976}, "sites": [["Mg", "4a", 0, 0, 0], ["Hf", "4b", 0, 0, 0.5], ["Pd", "8d", 0.2656, 0.25, 0.125], ["Bi", "8c", 0, 0, 0.2449]], "relaxed_in": "r²SCAN", "starting_structure": "a calculated one from the Open Quantum Materials Database"}, "ground_state": {"method": "r²SCAN", "program": "our DFT code", "energy_above_hull_meV_per_atom": 0, "magnetic_order": "none"}, "notes_on_the_results": {"notes": ["Within 1.5 eV of the Fermi level the density of states, per eV and atom and averaged over about 0.1 eV, is highest (1.25) at +1.45 eV. Within 1.5 eV of the Fermi level it is lowest (0.018) at −0.05 eV.", "The remaining notes are on the crystal's structure and ground state.", "The ground state's bands, in r²SCAN, touch or overlap only slightly, and that functional can close a real gap."]}, "run_times": {"this_property": ["Our DFT code, r²SCAN single point with density of states (12 atoms, 5×5×5 k-mesh, 12×12×12 k-mesh for the density of states): 64 s on 16 vCPUs (AMD EPYC)."]}}